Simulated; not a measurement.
{"formula": "Gd3ONSe2", "space_group": "C2/m", "property": "vacancy", "of": {"defect": "Gd vacancy", "site": ["Gd", "4i", 0.0448, 0, 0.2611], "charge": 0}, "method": {"name": "r²SCAN supercell, relaxed in a fixed cell", "program": "dft", "known_error": "In 25 pure metals the vacancy's energy was 0.3 eV from the measured one on average and up to 1.1 eV off, and five vacancies other than O's in compounds with a gap were 0.2 to 1.1 eV too low; no alloy or metallic compound was checked, and of magnetic compounds only two oxides, whose O vacancies were 0.3 and 0.9 eV too high."}, "notes": ["It is in an antiferromagnetic supercell of 140 atoms that repeats every 12.6 Å.", "In the compound the chemical potential of Gd is at most its element's, and wherever it is lower, the vacancy costs less by as much.", "Only the neutral defect was calculated, though in a crystal with a gap a charged one may cost less.", "An element's sites are numbered in the order in which the structure lists them.", "The remaining notes are on the crystal's structure and ground state.", "The gap in r²SCAN is typically 20 to 30% too narrow, by our tests.", "r²SCAN can choose the wrong magnetic order, or give one to a crystal that really has none."], "caution": "The crystal's structure or ground state is in some doubt; see the notes after the results.", "structure": {"cell": {"a": 15.625, "b": 3.953, "c": 9.8, "beta": 97.49}, "sites": [["Gd", "4i", 0.0448, 0, 0.2611], ["Gd", "4i", 0.1963, 0, 0.6745], ["Gd", "4i", 0.3912, 0, 0.054], ["O", "4i", 0.4647, 0, 0.8608], ["N", "4i", 0.0972, 0, 0.8115], ["Se", "4i", 0.2124, 0, 0.1504], ["Se", "4i", 0.3714, 0, 0.5267]], "relaxed_in": "r²SCAN", "starting_structure": "a calculated one from the Materials Project"}, "values": {"formation_energy_with_its_atom_put_in_its_element_eV": 9.1, "the_same_with_no_atom_moved_eV": 11.07, "element_as": "ferromagnetic hcp Gd (space group P6_3/mmc)", "change_of_net_moment_muB": 6.0}, "ground_state": {"method": "r²SCAN", "program": "dft", "energy_above_hull_meV_per_atom": 1, "magnetic_order": "antiferromagnetic", "kind_of_order_is_decided_in_this_method": false}, "notes_on_the_results": {"notes": ["Of the sites that DFT relaxed, the cheapest is Gd1.", "Relaxing moves the nearest atoms: 1 N by 0.12 Å outwards; 2 O by between 0.33 Å inwards and 0.59 Å outwards. That counts only the distance from the site, and the whole move is up to 2.23 Å. The distances that shorten by 0.4 Å or more, to under 3.6 Å, are 1 Gd–O from 4.57 to 2.46 Å, 1 N–O from 2.95 to 1.33 Å, 1 Gd–O from 4.43 to 3.50 Å, 1 Gd–O from 4.70 to 3.57 Å, 1 O–Se from 4.91 to 3.39 Å, 1 O–O from 3.95 to 2.94 Å and 3 more, which may include new bonds.", "The crystal's gap in r²SCAN is 2.23 eV, and the vacancy leaves 1.0 empty states in it, about 1.4 eV above the valence band.", "A learned potential (PET-OMat) gave DFT its first guesses, and found no other low minimum by pushing the atoms around this vacancy. Four further starting structures for DFT, on one of the sites, had a new bond between two of the vacancy's anions, or one anion moved into the empty site. One of the first kind gave the lowest form. Such a starting structure might lower another site too. Also relaxed: Gd2, 0.15 eV higher (its largest move is Se's 0.68 Å); Gd1 from its first guess, 0.74 eV higher (its largest move is O's 0.43 Å); Gd1 from a starting structure with bonded anions, 4.16 eV higher (its largest move is O's 1.36 Å, its shortest new contact is O–O at 1.47 Å and its highest filled level lies about 0.3 eV above the valence band). A further site was relaxed only with that potential, which can't rule out Gd3.", "The remaining notes are on the crystal's structure and ground state.", "The magnetic order is undecided, since the lowest states are too close to rank with confidence."]}, "run_times": {"this_property": ["The learned potential PET-OMat, relaxations of a supercell with a vacancy (139 atoms, 3 defect positions): 1.9 min on 16 vCPUs (AMD EPYC).", "r²SCAN relaxation in a fixed cell, 10 runs (3 k-points, spin-polarised): from 3.9 min (139 atoms, 5 steps) to 18 min (139 atoms, 17 steps) on 16 vCPUs (AMD EPYC), summing to 93 min.", "r²SCAN single point, 12 runs (spin-polarised): from 10 s (28 atoms, 15 k-points) to 8.5 min (139 atoms, 9 k-points) on 16 vCPUs (AMD EPYC), summing to 40 min.", "Together these used 36 vCPU-hours.", "Its runs, timed or not, include those on the perfect crystal, but not any shared ones behind its element's energy."]}}